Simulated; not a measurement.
{"molecule": "LuF", "what": "How lutetium monofluoride ionises, takes up an electron and breaks into ions, in the gas", "formula": "FLu", "about": "Each species is calculated as one molecule in vacuum, in its lowest form found. Molecules are chosen to fill series, and some have never been made.", "series": ["The ions of MF, in the gas", "The ions of LuX, in the gas", "The ions of LuFₙ, in the gas", "Ions by the loss of F from MF, in the gas", "Ions by the loss of X from LuX, in the gas", "Ions by the loss of F from LuFₙ, in the gas"], "method": {"program": "PySCF 2.15.1, with density fitting. Our own code converges most of its orbitals, by direct minimisation, moves the atoms, and does some of its sums in a faster order.", "structures": "Relaxed in ωB97X-D3(BJ) and def2-TZVP (def2-SVP on C and H past 12 atoms), with core potentials beyond Kr, and with diffuse s and p functions for an anion. Differences of its forces gave the harmonic vibrations. Hirshfeld's charges and spins rest on spherical, spin-restricted Hartree–Fock atoms in their ground configurations, with fractional fillings.", "search": "A neutral's shapes, conformers and spins were searched with the learned potential OrbMol-v2, and then with DFT. Each ion was relaxed in its likely spins, first in def2-SVP, from the neutral's structure, from forms that the potential proposed and, with up to 8 atoms, from stretched and bent ones. It's the lowest form that any start reached, even if its bonds changed. Other isomers weren't searched for, and may lie lower.", "energies": "Differences of single points on those structures, with all electrons and scalar relativity (X2C), in x2c-TZVPPall with diffuse s, p and d functions (on H, x2c-TZVPall with a diffuse s). Each electronic state is the lowest found in ωB97X-D3(BJ), and the other methods start from it. Open shells are unrestricted, and so is a singlet where that was found to lower it. The main method is ωB97M-V, whose VV10 term is added after convergence, and B2GP-PLYP is a double hybrid. Each species has the spin that is lowest in ωB97M-V, unless all three other functionals put another lower. PBE0, and r²SCAN more so, tend to spread a hole or an extra electron too widely, which makes such ions too stable. An anion counts only if it holds its electron, in ωB97M-V and at its own structure, since the energy of one that doesn't depends on the basis.", "CCSD(T)": "On BHandHLYP's determinant of the same state, in x2c-QZVPPall with diffuse s to f functions (on H, x2c-TZVPPall with diffuse s and p). The empty orbitals are cut to the natural ones with fillings over about 10⁻⁴, and MP2 adds the rest. The valence is correlated, with the outer core of groups 1 to 12 and the filled d shell of groups 13 and 14. It isn't extrapolated to a complete basis.", "shared_terms": "Every method's value includes the same spin–orbit shift, from two-component X2C with Boettger's screening, in a split-valence basis, with 30% exact and 70% non-collinear Slater exchange, whose spin part is scaled where a transition metal's spin would otherwise change. In tests that scaling itself lowered a state by up to 0.14 eV (2% of an ionisation energy), and which states had it isn't recorded. The shift can also miss much of a degenerate level's lowering, which matters most in small radicals of heavy metals. Adiabatic values and thresholds are for 0 K, with the same unscaled zero-point energies. Vertical ones have none. An affinity is positive where the anion lies below the neutral."}, "checks_against_measurements": ["On 24 measured vertical ionisation energies of transition metals' compounds (d⁰ and d¹⁰ halides and oxides, metallocenes and two carbonyls), ωB97M-V is off by a mean of 0.22 eV (2.3%), which passes the limit of 5% that was set beforehand, as do its trends. It had no case like this one, so this counts as unchecked.", "On 23 measured adiabatic ionisation energies of transition metals' compounds (small oxides, carbonyls, Cp compounds and three monofluorides), ωB97M-V is off by a mean of 0.22 eV (2.9%), which passes the limit of 5% that was set beforehand, as do its trends. It had no case like this one, so this counts as unchecked.", "On 16 measured thresholds of dissociative ionisation (of halomethanes, three hydrides and three carbonyls), ωB97M-V is off by a mean of 0.25 eV (2.1%), which passes the limit of 3% that was set beforehand, as do its trends. It had no case like this one, so this counts as unchecked.", "Vertical affinities and the other thresholds have no check of their own."], "check_of_the_search": "120 of these molecules, of up to 25 atoms, were drawn at random and calculated again from other starts, with twice the search. Of 63 main-group ones, 59 kept their ionisation energies and adiabatic affinity within 0.05 eV (about 0.5% of an ionisation energy), and in 1 a value changed by over 0.2 eV or only one search found the ion. Of 57 with a transition metal, 54 kept their ionisation energies and adiabatic affinity within 0.05 eV (about 0.5% of an ionisation energy), and in none a value changed by over 0.2 eV or only one search found the ion.", "check_in_a_second_code": "Psi4 1.11 repeated ωB97M-V's single points for 56 small molecules drawn at random, from its own first guess and with no search for the electronic state. Of 99 adiabatic ionisation energies and affinities, 88 agree within 0.02 eV (about 0.2% of an ionisation energy, or 1% of an affinity), and 9 differ by over 0.1 eV. In 8 of those Psi4's total energies are the higher, as they would be if it stopped in a higher state. The median difference is 0.3 meV. ", "doubts": ["One determinant may give only part of the spin–orbit lowering of the free Lu, so thresholds that produce it may be too high.", "Some of these results are doubtful; see the notes after them."], "ionisation": {"vertical_ionisation_energy": {"eV": {"ωB97M-V": 7.31, "PBE0-D3(BJ)": 7.09, "r²SCAN-D4": 6.95, "B2GP-PLYP-D3(BJ)": 7.1, "CCSD(T)": 7.15}, "agreement": "They agree on its sign, and span 0.36 eV (5% of ωB97M-V's).", "of_which_eV": {"spin–orbit": 0.0}}, "adiabatic_ionisation_energy": {"eV": {"ωB97M-V": 7.28, "PBE0-D3(BJ)": 7.04, "r²SCAN-D4": 6.9, "B2GP-PLYP-D3(BJ)": 7.08, "CCSD(T)": 7.14}, "agreement": "They agree on its sign, and span 0.38 eV (5% of ωB97M-V's).", "of_which_eV": {"zero-point": 0.01, "spin–orbit": 0.0}}, "the_ion's_relaxation_from_the_neutral's_structure_in_ωB97M-V_eV": -0.04, "the_orbital_that_is_emptied_in_ωB97M-V": {"percent_on": {"Lu 6s": 90, "beyond the free atoms' filled and partly filled shells": 5}, "rms_radius_Å": 2.0, "without_that_electron_it_is_a": "doublet"}}, "attachment": {"notes": ["At the neutral's structure, LuF⁻ isn't bound in these calculations, so no vertical affinity is given.", "The lowest form found of LuF⁻ doesn't hold its electron in ωB97M-V."]}, "breaking": {"a_threshold_is": "The least energy that an electron has to bring, for two parts at rest in their lowest forms. An ion can appear later than that, since no barrier or rate of breaking is calculated, and attachment happens only at the molecule's resonances, which aren't calculated either. A negative threshold means that the step gives out energy. To break a bond into neutrals or an ion pair, an electron usually has to excite the molecule first, which can take several eV more than the energy given. Only the breaks that are listed were calculated, and another, such as one within a ligand or the loss of H2 or HX, may need less.", "breaks": [{"parts": [{"species": "Lu", "name": "lutetium atom", "spins": {"Lu": "doublet", "Lu⁺": "singlet"}, "in_ωB97M-V_eV": {"adiabatic ionisation energy": 5.27}, "notes": ["The lowest form found of Lu⁻ doesn't hold its electron in ωB97M-V."]}, {"species": "F", "name": "fluorine atom", "spins": {"F": "doublet", "F⁺": "triplet", "F⁻": "singlet"}, "in_ωB97M-V_eV": {"adiabatic ionisation energy": 17.43, "adiabatic electron affinity": 3.34}}], "thresholds": [{"bond dissociation energy at 0 K": "LuF → Lu + F", "eV": {"ωB97M-V": 7.33, "PBE0-D3(BJ)": 7.16, "r²SCAN-D4": 7.21, "B2GP-PLYP-D3(BJ)": 7.42, "CCSD(T)": 7.37}, "agreement": "They agree on its sign, and span 0.26 eV (4% of ωB97M-V's).", "of_which_eV": {"zero-point": -0.04, "spin–orbit": -0.13}}, {"dissociative ionisation": "e⁻ + LuF → Lu⁺ + F + 2 e⁻", "eV": {"ωB97M-V": 12.61, "PBE0-D3(BJ)": 12.7, "r²SCAN-D4": 13.1, "B2GP-PLYP-D3(BJ)": 12.57, "CCSD(T)": 12.58}, "agreement": "They agree on its sign, and span 0.53 eV (4% of ωB97M-V's).", "of_which_eV": {"zero-point": -0.04, "spin–orbit": 0.02}, "dissociation_energy_of_LuF⁺_into_these_in_ωB97M-V_eV": 5.33}, {"dissociative ionisation": "e⁻ + LuF → Lu + F⁺ + 2 e⁻", "eV": {"ωB97M-V": 24.76, "PBE0-D3(BJ)": 24.59, "r²SCAN-D4": 24.74, "B2GP-PLYP-D3(BJ)": 24.79, "CCSD(T)": 24.7}, "agreement": "They agree on its sign, and span 0.20 eV (1% of ωB97M-V's).", "of_which_eV": {"zero-point": -0.04, "spin–orbit": -0.12}, "dissociation_energy_of_LuF⁺_into_these_in_ωB97M-V_eV": 17.49}, {"dissociative attachment": "e⁻ + LuF → Lu + F⁻", "eV": {"ωB97M-V": 4.0, "PBE0-D3(BJ)": 3.94, "r²SCAN-D4": 3.93, "B2GP-PLYP-D3(BJ)": 4.07, "CCSD(T)": 4.03}, "agreement": "They agree on its sign, and span 0.14 eV (4% of ωB97M-V's).", "of_which_eV": {"zero-point": -0.04, "spin–orbit": -0.12}}, {"ion pair": "e⁻ + LuF → Lu⁺ + F⁻ + e⁻", "eV": {"ωB97M-V": 9.27, "PBE0-D3(BJ)": 9.48, "r²SCAN-D4": 9.81, "B2GP-PLYP-D3(BJ)": 9.22, "CCSD(T)": 9.24}, "agreement": "They agree on its sign, and span 0.59 eV (6% of ωB97M-V's).", "of_which_eV": {"zero-point": -0.04, "spin–orbit": 0.02}}]}], "notes": ["In ωB97M-V the lowest dissociative ionisation here is e⁻ + LuF → Lu⁺ + F + 2 e⁻, at 12.61 eV. It's the lowest in the other methods too."]}, "structures": [{"species": "LuF", "spin": "singlet", "spins_relaxed": ["singlet", "triplet"], "starts_relaxed": {"by the learned potential": 18, "by DFT": 6}, "in_ωB97X-D3(BJ)": {"parts": [{"part": "Lu", "count": 1, "Hirshfeld_charge_e": 0.35}, {"part": "F", "count": 1, "distances_Å": {"Lu–F": 1.921}, "Hirshfeld_charge_e": -0.35}], "zero_point_energy_eV": 0.038, "harmonic_wavenumbers_cm⁻¹": "607", "atoms_Å": "Lu 0.000 0.000 0.000; F 0.365 0.770 1.722"}}, {"species": "LuF⁺", "spin": "doublet", "⟨S²⟩_in_ωB97M-V": 0.75, "starts_relaxed": {"by DFT": 4}, "in_ωB97X-D3(BJ)": {"parts": [{"part": "Lu", "count": 1, "Hirshfeld_charge_e": 1.26, "Hirshfeld_spin": 0.99}, {"part": "F", "count": 1, "distances_Å": {"Lu–F": 1.861}, "Hirshfeld_charge_e": -0.26, "Hirshfeld_spin": 0.01}], "zero_point_energy_eV": 0.043, "harmonic_wavenumbers_cm⁻¹": "700", "atoms_Å": "Lu 0.000 0.000 0.000; F 0.312 0.779 1.661"}}], "notes_on_the_results": {"doubts": ["The spin–orbit shift, which is only rough for a transition metal's ions, is 0.13 eV for LuF → Lu + F (and over 0.1 eV for 2 more thresholds)."]}, "run_times": ["search over shapes, conformers and spins, with the learned potential OrbMol-v2 (2 atoms): 8 s on 4 vCPUs (AMD EPYC).", "ωB97X-D3(BJ) relaxations of a neutral species, with its vibrations, and its single points in four functionals and with spin–orbit coupling, and its ions at that structure, its Hartree–Fock orbitals and its dipole in small fields, in PySCF, 3 runs (1 to 2 atoms): 14 to 350 s each on 4 vCPUs (AMD EPYC).", "CCSD(T) in a quadruple-zeta basis, in PySCF, 7 runs (1 to 2 atoms): 7 to 83 s each on 4 vCPUs (AMD EPYC).", "ωB97X-D3(BJ) relaxations of a cation, with its vibrations, and its single points in four functionals and with spin–orbit coupling, in PySCF, 3 runs (1 to 2 atoms): 10 to 181 s each on 4 vCPUs (AMD EPYC).", "ωB97X-D3(BJ) relaxations of an anion, in PySCF, 2 runs (1 to 2 atoms): 185 to 257 s each on 4 vCPUs (AMD EPYC).", "ωB97X-D3(BJ) relaxations of an anion, with its vibrations, and its single points in four functionals and with spin–orbit coupling, in PySCF (1 atoms): 13 s on 4 vCPUs (AMD EPYC)."]}